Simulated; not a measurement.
{"property": "adsorption energy", "adsorbate": "Si(OEt)4", "adsorbate_name": "tetraethoxysilane", "adsorbate_formula": "C8H20O4Si", "surface": "bare Cu(100)", "series": ["Adsorption of the compounds SiX4 on bare Cu(100), changing the ligands"], "definition": "The energy of the slab with one adsorbate, less those of the relaxed clean slab and the free adsorbate, so that a negative one means binding. It has no zero-point, thermal or spin–orbit term.", "method": "Plane-wave PAW DFT, with a dipole correction and Gaussian smearing of 0.2 eV, extrapolated to none. r²SCAN+rVV10 relaxed the slabs at a cutoff of 570 eV with a shifted 2×2 mesh, and their energies are single points with a shifted 4×4 mesh. rev-vdW-DF2 and vdW-DF2 each relaxed the lowest structure and its references again, with no search of its own (so a looser form may be lower in it) and with the slab scaled to its own lattice, at 510 eV (570 for vdW-DF2). The free adsorbate is in a box, at Γ with 0.01 eV of smearing, relaxed from a conformer that the learned potential OrbMol chose. The DFT code's cutoffs are the middle of a smooth edge, and its single points have its search for lower electronic states. The slab's runs have no spin.", "slab": "The slab was cut from the bulk crystal, with 4 atomic layers. The lowest 2 are held at the bulk's places. Its cell has 64 Cu, and one adsorbate on one side, which is 0.99 per nm².", "search": "The learned potential PET-MAD with D3 and another learned potential proposed poses from 240 starts and 48 further moves. DFT took a few steps in 10 trials, and went on to relax 4. The search was for the whole molecule, and didn't look for its reactions, whose products may lie much lower. Starts were put in contact, so a barrier may lie between the gas and a structure here.", "known_errors": "Against 16 measured energies of NH₃ and small organic molecules on Cu, Ag, Au and Pt, r²SCAN+rVV10 failed our check. It missed them by 0.22 eV on average (31% of their mean), always binding too strongly, and changes between like cases by 0.22 eV (42%). The other methods' errors in the energies were 11% in rev-vdW-DF2, 34% in vdW-DF2 and 55% in RPBE (4 cases). None of those adsorbates had Si. Against the RPA on its own structures, on Cu, Ru, Mo and TiN, r²SCAN+rVV10 bound molecules more strongly by 0.42 eV on average (44%, in 38 cases), and atoms and radicals by 0.45 eV (12%, in 17). rev-vdW-DF2 did so by 21% and 13%. In 70 random cases, two searches that were at least as thorough as this one differed by over 0.05 eV in five (by up to 1.2 eV, or about 50%), and in a sixth only one of them found a minimum with the molecule whole. So a lower structure is missed in a few per cent or more. In 25 cases, 1.3 to 2 times the area moved the energy by 0.02 eV on average (1%), and 0.19 at most. On ten metallic faces two more held layers moved CO's and O's energies by 0.06 eV on average (2%), and by 0.13 at most.", "adsorption_energy_eV": {"r²SCAN+rVV10": -1.52, "rev-vdW-DF2": -1.1, "vdW-DF2": -0.89}, "agreement": "The 3 functionals agree on the sign. They span 0.63 eV, or 41% of r²SCAN+rVV10's value.", "log10_of_the_desorption_rate_per_s": {"about": "Only an estimate, which takes the binding energy for the barrier. Its prefactor of 1e16 per second is assumed, and could be off by two or three powers of ten. Each 0.1 eV of error in the energy is about another, and r²SCAN+rVV10 mostly binds too strongly, so the true rate is probably higher, and may lie outside the range. A reaction may come first.", "150 °C": {"r²SCAN+rVV10": -2, "range_over_the_functionals": [-2, 5]}, "300 °C": {"r²SCAN+rVV10": 3, "range_over_the_functionals": [3, 8]}}, "in_r²SCAN+rVV10": {"geometry": {"about": "A bond here is a distance within 0.4 Å of the sum of two covalent radii, or 0.3 Å with H.", "binding": "2 of its O are each bonded to 1 Cu of the surface.", "bonds_to_the_surface": {"adsorbate O (which had bonds to 1 C and 1 Si) to surface Cu": {"ang": [2.23, 2.26], "bond_index_ICOBI": [0.09, 0.08]}}, "height_of_its_lowest_O_over_the_outermost_Cu_ang": 2.31, "its_most_changed_bonds_free_and_adsorbed_ang": {"C–O": [[1.427, 1.457], [1.427, 1.457], [1.427, 1.441], [1.427, 1.44]], "Si–O": [[1.625, 1.649], [1.625, 1.647], [1.625, 1.616], [1.625, 1.619]]}, "largest_move_in_the_slab_but_for_H_ang": {"Cu": 0.1}, "shortest_distance_to_its_periodic_images_ang": 2.79}, "parts_of_the_energy_eV": {"straining_the_slab": 0.06, "straining_the_adsorbate": 0.28, "between_its_periodic_images_without_the_slab": -0.09, "joining_the_two_in_those_shapes": -1.77}, "rVV10's_term_within_the_whole_eV": -0.94, "bader_charges_e": {"net_on_the_adsorbate's_atoms": -0.12, "at_its_closest_bonds_before_and_after": {"adsorbate O (which had bonds to 1 C and 1 Si)": [-1.42, -1.4], "surface Cu": [-0.02, 0.14]}}, "dipole_of_the_free_adsorbate_debye": 0.01, "work_function_clean_and_covered_eV": [4.66, 3.62], "d_band_centre_of_the_clean_site_from_the_fermi_level_eV": {"Cu": -2.5}, "other_relaxed_structures": [{"binding": "2 of its O are each bonded to 1 Cu of the surface. Within the slab 16 Cu–Cu bonds opened and 16 Cu–Cu bonds formed.", "closest_bonds": ["adsorbate O (which had bonds to 1 C and 1 Si) to surface Cu, 2.23 Å", "adsorbate O (which had bonds to 1 C and 1 Si) to surface Cu, 2.23 Å"], "energy_from_the_same_zero_eV": -1.5}, {"binding": "2 of its O are each bonded to 1 Cu of the surface.", "closest_bonds": ["adsorbate O (which had bonds to 1 C and 1 Si) to surface Cu, 2.27 Å", "adsorbate O (which had bonds to 1 C and 1 Si) to surface Cu, 2.34 Å"], "energy_from_the_same_zero_eV": -1.49}, {"binding": "Its H is near enough to the surface's Cu for a long or partial bond.", "closest_bonds": ["adsorbate H (which had bonds to 1 C) to surface Cu, 2.04 Å"], "energy_from_the_same_zero_eV": -1.08}], "structure": {"about": "In Å, from the slab's nearest atom, with z along the outward normal.", "cell_ang": [[10.07, 0.0, 0.0], [0.0, 10.07, 0.0], [0.0, 0.0, 29.0]], "adsorbate": ["Si 1.26 0.03 3.22", "C 1.36 -3.63 3.51", "C 2.27 -2.43 3.63", "O 1.57 -1.27 4.11", "H 0.60 -3.47 2.74", "H 0.87 -3.85 4.46", "H 1.95 -4.50 3.21", "H 2.74 -2.22 2.66", "H 3.07 -2.63 4.34", "C -0.57 3.04 3.58", "C 0.86 2.62 3.81", "O 0.96 1.25 4.25", "H -0.60 4.11 3.34", "H -1.02 2.51 2.74", "H -1.18 2.87 4.48", "H 1.44 2.77 2.88", "H 1.32 3.22 4.59", "C 4.74 -0.01 3.21", "C 3.70 1.01 2.82", "O 2.52 0.40 2.23", "H 4.39 -0.65 4.03", "H 5.00 -0.65 2.36", "H 5.64 0.50 3.53", "H 3.39 1.61 3.69", "H 4.09 1.69 2.06", "C -1.70 -1.73 3.18", "C -1.36 -0.31 2.82", "O -0.04 -0.19 2.22", "H -1.06 -2.12 3.97", "H -2.74 -1.77 3.52", "H -1.61 -2.38 2.30", "H -2.06 0.09 2.07", "H -1.40 0.34 3.70"], "nearest_atoms_of_the_slab": ["Cu 0.00 0.00 0.00", "Cu 2.56 0.01 0.00", "Cu -2.53 0.01 -0.13", "Cu 5.05 2.53 -0.12", "Cu 5.08 0.00 -0.13", "Cu -2.51 -2.51 -0.11", "Cu 2.53 -2.53 -0.10", "Cu 2.52 2.57 -0.12", "Cu 0.02 -2.54 -0.11", "Cu 0.01 2.55 -0.10", "Cu 5.05 -2.51 -0.10", "Cu -2.51 2.53 -0.10", "Cu 0.01 -5.03 -0.10", "Cu 2.53 -5.02 -0.09", "Cu -2.50 -5.03 -0.09"]}}, "as_the_other_functionals_relaxed_it": {"rev-vdW-DF2": {"lattice_longer_by_percent": 1.3, "bond_from_its_O_to_Cu_ang": 2.32}, "vdW-DF2": {"lattice_longer_by_percent": 5.4, "binding": "Its O is near enough to the surface's Cu for a long or partial bond.", "distance_from_its_O_to_Cu_ang": 2.55}}, "orbital_levels_from_the_vacuum_eV": {"about": "An empty level within 1.2 eV of the vacuum is left out.", "r²SCAN+rVV10": {"free_adsorbate": {"highest_filled": -6.66}}}, "runs_below": "They are those on the slab with its adsorbate, and any that ran out of memory. The references' had like inputs, and are left out with their warnings. The first steps were stopped after six on purpose, which the DFT code can call a failure.", "run_times": ["run in the DFT code that needed more memory: 47 s on 8 vCPUs (AMD EPYC).", "relaxations with a learned potential, and not DFT (97 atoms): 50 s on one shared H100.", "search for poses with the learned potential PET-MAD-S 1.6.0 and D3 (97 atoms): 1,412 s on 16 vCPUs (AMD EPYC).", "r²SCAN+rVV10 first steps from several poses in the DFT code, 3 runs (97 atoms): 1,006 to 1,902 s each on 8 vCPUs (AMD EPYC, Intel Xeon).", "r²SCAN+rVV10 relaxation, 4 runs (97 atoms): 101 to 313 s each on 8 vCPUs (AMD EPYC, Intel Xeon).", "r²SCAN+rVV10 single point, 4 runs (97 atoms): 218 to 798 s each on 16 vCPUs (AMD EPYC, Intel Xeon).", "rev-vdW-DF2 relaxation (97 atoms): 2,005 s on 8 vCPUs (Intel Xeon).", "rev-vdW-DF2 single point (97 atoms): 145 s on 16 vCPUs (Intel Xeon).", "vdW-DF2 relaxation (97 atoms): 472 s on 8 vCPUs (AMD EPYC).", "vdW-DF2 single point (97 atoms): 276 s on 16 vCPUs (Intel Xeon)."]}